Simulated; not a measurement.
{"series": "direct exchange between the top two layers, as the crystal changes (dopant: C; face: (001)-2×1; cover: H)", "what_changes": "the crystal", "about": "These values are gathered from the members' own records, and the series may have further members that aren't given here. A pair of members is compared in the methods that have both. The methods disagree on it if two put it in opposite orders, each by more than any stated margin, and it's otherwise too close to tell if one is within that margin. Signs are counted likewise. A percentage is null where the mean size is within the margin. Agreement between methods doesn't show that they're right.", "quantities": [{"quantity": "the barrier from the lowest earlier minimum on the surface to the saddle, in eV", "methods_and_checks": ["Plane-wave PAW DFT on slabs in the DFT code, with no zero-point terms. A learned potential proposed the structures, r²SCAN+rVV10 converged them, and any other method is a single point on those. This sort of step hasn't been checked against measurements. Where 17 of our saddles' energies from the gas were set against experiments, mostly for small molecules on silicon and metals, r²SCAN+rVV10 was off by 0.38 eV on average (70% of their mean size), and too low in 16. On the same structures the error was 0.30 eV (55%) in rev-vdW-DF2, 0.28 eV (51%) in RPBE. RPBE has no dispersion term, so can put a state that dispersion binds, as it does a large adsorbed molecule, far too high. The methods' agreement is therefore also counted without it. A value “on a cluster” is a hybrid's on the slab, corrected to the named method on a cluster that is cut from it, and so isn't independent of that hybrid's."], "members": [{"member": "Ge", "note": "Its own record lists a doubt.", "r²SCAN+rVV10": 2.69, "HSE06-D3(BJ)": 2.77, "rev-vdW-DF2": 2.63, "RPBE": 2.72}, {"member": "Si", "note": "Its own record lists a doubt.", "r²SCAN+rVV10": 3.01, "HSE06-D3(BJ)": 2.94, "rev-vdW-DF2": 2.78, "RPBE": 2.8}], "agreement": {"margin": 0.03, "all methods but RPBE": {"on_each_member's_sign": {"agree": 2, "disagree": 0}, "on_each_pair's_order": {"agree": 1, "disagree": 0}}, "all methods": {"on_each_member's_sign": {"agree": 2, "disagree": 0}, "on_each_pair's_order": {"agree": 1, "disagree": 0}}, "HSE06-D3(BJ) against r²SCAN+rVV10": {"on_each_member's_sign": {"agree": 2, "disagree": 0}, "on_each_pair's_order": {"agree": 1, "disagree": 0}, "mean_difference": 0.005, "mean_absolute_difference_as_percent_of_the_mean_size": 2.6, "mean_absolute_difference_in_changes_between_members_as_percent_of_their_mean_size": 46.9}, "rev-vdW-DF2 against r²SCAN+rVV10": {"on_each_member's_sign": {"agree": 2, "disagree": 0}, "on_each_pair's_order": {"agree": 1, "disagree": 0}, "mean_difference": -0.145, "mean_absolute_difference_as_percent_of_the_mean_size": 5.1, "mean_absolute_difference_in_changes_between_members_as_percent_of_their_mean_size": 53.1}, "RPBE against r²SCAN+rVV10": {"on_each_member's_sign": {"agree": 2, "disagree": 0}, "on_each_pair's_order": {"agree": 1, "disagree": 0}, "mean_difference": -0.09, "mean_absolute_difference_as_percent_of_the_mean_size": 4.2, "mean_absolute_difference_in_changes_between_members_as_percent_of_their_mean_size": 75.0}}}, {"quantity": "the largest rise on the whole way from the reactants to the products, any desorption included, in eV", "methods_and_checks": ["Plane-wave PAW DFT on slabs in the DFT code, with no zero-point terms. A learned potential proposed the structures, r²SCAN+rVV10 converged them, and any other method is a single point on those. This sort of step hasn't been checked against measurements. Where 17 of our saddles' energies from the gas were set against experiments, mostly for small molecules on silicon and metals, r²SCAN+rVV10 was off by 0.38 eV on average (70% of their mean size), and too low in 16. On the same structures the error was 0.30 eV (55%) in rev-vdW-DF2, 0.28 eV (51%) in RPBE. RPBE has no dispersion term, so can put a state that dispersion binds, as it does a large adsorbed molecule, far too high. The methods' agreement is therefore also counted without it. A value “on a cluster” is a hybrid's on the slab, corrected to the named method on a cluster that is cut from it, and so isn't independent of that hybrid's."], "members": [{"member": "Ge", "note": "Its own record lists a doubt.", "r²SCAN+rVV10": 2.69, "HSE06-D3(BJ)": 2.77, "rev-vdW-DF2": 2.63, "RPBE": 2.72}, {"member": "Si", "note": "Its own record lists a doubt.", "r²SCAN+rVV10": 3.01, "HSE06-D3(BJ)": 2.94, "rev-vdW-DF2": 2.78, "RPBE": 2.8}], "agreement": {"margin": 0.03, "all methods but RPBE": {"on_each_member's_sign": {"agree": 2, "disagree": 0}, "on_each_pair's_order": {"agree": 1, "disagree": 0}}, "all methods": {"on_each_member's_sign": {"agree": 2, "disagree": 0}, "on_each_pair's_order": {"agree": 1, "disagree": 0}}, "HSE06-D3(BJ) against r²SCAN+rVV10": {"on_each_member's_sign": {"agree": 2, "disagree": 0}, "on_each_pair's_order": {"agree": 1, "disagree": 0}, "mean_difference": 0.005, "mean_absolute_difference_as_percent_of_the_mean_size": 2.6, "mean_absolute_difference_in_changes_between_members_as_percent_of_their_mean_size": 46.9}, "rev-vdW-DF2 against r²SCAN+rVV10": {"on_each_member's_sign": {"agree": 2, "disagree": 0}, "on_each_pair's_order": {"agree": 1, "disagree": 0}, "mean_difference": -0.145, "mean_absolute_difference_as_percent_of_the_mean_size": 5.1, "mean_absolute_difference_in_changes_between_members_as_percent_of_their_mean_size": 53.1}, "RPBE against r²SCAN+rVV10": {"on_each_member's_sign": {"agree": 2, "disagree": 0}, "on_each_pair's_order": {"agree": 1, "disagree": 0}, "mean_difference": -0.09, "mean_absolute_difference_as_percent_of_the_mean_size": 4.2, "mean_absolute_difference_in_changes_between_members_as_percent_of_their_mean_size": 75.0}}}, {"quantity": "the reaction energy, in eV", "methods_and_checks": ["Plane-wave PAW DFT on slabs in the DFT code, with no zero-point terms. A learned potential proposed the structures, r²SCAN+rVV10 converged them, and any other method is a single point on those. This sort of step hasn't been checked against measurements. Where 17 of our saddles' energies from the gas were set against experiments, mostly for small molecules on silicon and metals, r²SCAN+rVV10 was off by 0.38 eV on average (70% of their mean size), and too low in 16. On the same structures the error was 0.30 eV (55%) in rev-vdW-DF2, 0.28 eV (51%) in RPBE. RPBE has no dispersion term, so can put a state that dispersion binds, as it does a large adsorbed molecule, far too high. The methods' agreement is therefore also counted without it. A value “on a cluster” is a hybrid's on the slab, corrected to the named method on a cluster that is cut from it, and so isn't independent of that hybrid's."], "members": [{"member": "Ge", "note": "Its own record lists a doubt.", "r²SCAN+rVV10": -0.92, "HSE06-D3(BJ)": -0.96, "rev-vdW-DF2": -0.82, "RPBE": -0.87, "ωB97M-V on a cluster": -0.9}, {"member": "Si", "note": "Its own record lists a doubt.", "r²SCAN+rVV10": -0.45, "HSE06-D3(BJ)": -0.5, "rev-vdW-DF2": -0.38, "RPBE": -0.46, "ωB97M-V on a cluster": -0.38}], "agreement": {"margin": 0.03, "all methods but RPBE and ωB97M-V on a cluster": {"on_each_member's_sign": {"agree": 2, "disagree": 0}, "on_each_pair's_order": {"agree": 1, "disagree": 0}}, "all methods": {"on_each_member's_sign": {"agree": 2, "disagree": 0}, "on_each_pair's_order": {"agree": 1, "disagree": 0}}, "HSE06-D3(BJ) against r²SCAN+rVV10": {"on_each_member's_sign": {"agree": 2, "disagree": 0}, "on_each_pair's_order": {"agree": 1, "disagree": 0}, "mean_difference": -0.045, "mean_absolute_difference_as_percent_of_the_mean_size": 6.6, "mean_absolute_difference_in_changes_between_members_as_percent_of_their_mean_size": 2.1}, "rev-vdW-DF2 against r²SCAN+rVV10": {"on_each_member's_sign": {"agree": 2, "disagree": 0}, "on_each_pair's_order": {"agree": 1, "disagree": 0}, "mean_difference": 0.085, "mean_absolute_difference_as_percent_of_the_mean_size": 12.4, "mean_absolute_difference_in_changes_between_members_as_percent_of_their_mean_size": 6.4}, "RPBE against r²SCAN+rVV10": {"on_each_member's_sign": {"agree": 2, "disagree": 0}, "on_each_pair's_order": {"agree": 1, "disagree": 0}, "mean_difference": 0.02, "mean_absolute_difference_as_percent_of_the_mean_size": 4.4, "mean_absolute_difference_in_changes_between_members_as_percent_of_their_mean_size": 12.8}, "ωB97M-V on a cluster against r²SCAN+rVV10": {"on_each_member's_sign": {"agree": 2, "disagree": 0}, "on_each_pair's_order": {"agree": 1, "disagree": 0}, "mean_difference": 0.045, "mean_absolute_difference_as_percent_of_the_mean_size": 6.6, "mean_absolute_difference_in_changes_between_members_as_percent_of_their_mean_size": 10.6}}}]}